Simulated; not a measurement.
{"formula": "ZnO", "space_group": "Fm-3m", "property": "quasiparticle band gap", "method": {"name": "G₀W₀ from r²SCAN with the DFT code's correction for the incomplete basis and the self-energy's off-diagonal terms, without phonons or spin–orbit coupling, but for the values that name the coupling", "program": "The DFT code, with the basis correction and the off-diagonal terms from", "known_error": "In our tests on 8 compounds of Zn, G₀W₀ from r²SCAN with the basis correction and the self-energy's diagonal alone missed 4 measured band gaps by 0.3 eV on average (by 11% in the median) and by 0.6 at worst, and was too wide in 3 and too narrow in 1. It lay from 0.13 eV below to 1.20 eV above the 4 measured optical gaps, which excitons can lower, and differed from them by 18% in the median. Spin–orbit coupling was included in those tests. This record also has the off-diagonal terms, which usually narrow the gaps of Zn's oxides. With them and with spin–orbit coupling, in 3 compounds of Zn, G₀W₀ from r²SCAN missed 3 measured band gaps by 0.2 eV on average (by 9% in the median) and by 0.3 at worst, and was too wide in 2 and too narrow in 1."}, "notes": ["For the gap with spin–orbit coupling, each band edge is moved as the coupling moves it in r²SCAN.", "Excitons absorb light below this gap: by some tens of meV in a covalent semiconductor, by up to several tenths of an eV in an oxide, and by 1 to 4 eV where molecular ions or separate groups, such as NO₂⁻ or VO₄³⁻, hold them.", "The remaining notes are on the crystal's structure and ground state.", "A real form can lie above another if it is made at high pressure or temperature. DFT can also misrank two forms, as r²SCAN puts rutile above anatase, and hcp Co above bcc."], "caution": "The crystal's structure or ground state is in some doubt; see the notes after the results.", "values": {"band_gap_eV": 3.27, "gap_type": "indirect", "valence_top_at": "L", "conduction_bottom_at": "Γ", "least_direct_gap_eV": 4.24, "least_direct_gap_at": "Γ", "numerical_error_eV": 0.25, "quasiparticle_weight_at_valence_top": 0.78, "quasiparticle_weight_at_conduction_bottom": 0.83, "gap_between_the_same_states_in_r²SCAN_eV": 1.57, "gap_between_the_same_states_with_bare_exchange_eV": 11.6, "band_gap_with_spin_orbit_eV": 3.25, "least_direct_gap_with_spin_orbit_eV": 4.22}, "measured": ["Measured on ZnO (adamantine, P63mc): band gap 3.3 eV (300 K).", "Measured on ZnO (P63mc): band gap 3.3 eV (298 K).", "Measured on ZnO (P63mc): band gap 3.2 eV (bulk).", "Measured on ZnO (wurtzite, P63mc): band gap 3.2 eV.", "Measured on ZnO (P63mc): band gap 3.2 eV (300 K).", "Measured on ZnO (P63mc): band gap 3.37 eV (300 K)."], "structure": {"cell": {"a": 4.267}, "sites": [["Zn", "4a", 0, 0, 0], ["O", "4b", 0.5, 0.5, 0.5]], "relaxed_in": "r²SCAN", "starting_structure": "a calculated one from the Materials Project"}, "ground_state": {"method": "r²SCAN", "program": "dft", "energy_above_hull_meV_per_atom": 103, "band_gap_eV": 1.57, "magnetic_order": "none"}, "notes_on_the_results": {"notes": ["On 512 k-points, with the screening and the empty bands cut off at 100 eV, G₀W₀'s gap is an unconverged 2.83 eV between the two states that form the edges with the basis correction, but before the bands mix. Extrapolating the mesh, from 128 and 512 points, changes that by 0.00 eV. The DFT code's own correction for the incomplete basis, taken from two further runs on that finer mesh, one without it and one with it and with the program's own choice of bands and screening cutoff, changes it by +0.55 eV. The self-energy's off-diagonal terms, which let the bands mix, are from one more run on that mesh, and change the gap by −0.12 eV. The numerical error is about ±0.25 eV, mostly from the basis. The basis's share of that error isn't measured for this crystal, but is taken as 40% of the correction, and at least 0.25 eV. That of the mixing isn't estimated, and is left out.", "G₀W₀ more than doubles r²SCAN's gap, so it depends more than usual on that start. In our tests on 14 such crystals (with an extrapolated basis), a start from HSE06 gave 0.1 to 1.3 eV more, with a median of 0.45.", "Where r²SCAN mixes Zn's filled 3d levels into the valence top, the off-diagonal terms can undo part of that and raise the top, though no second code has checked by how much.", "The weights Z, the gaps between the same states and any remark on the bands' order are for the states before they mix.", "The compact d levels of Zn converge very slowly with the basis in GW, so where they form a band edge, the gap rests on the DFT code's correction for that basis, and may be off by a few tenths of an eV. Its accuracy isn't established for Zn, where the error may be larger.", "Spin–orbit coupling changes r²SCAN's gap by under 0.02 eV.", "The quasiparticle equation is linearised, but for the off-diagonal terms' effect, which is the difference between its roots with and without them. The weights Z are from the runs without the basis correction.", "The DFT code gives the quasiparticle levels and their correction for the basis, and our own scripts extrapolate them in k-points and interpolate them onto a denser mesh of k-points.", "The remaining notes are on the crystal's structure and ground state.", "The crystal lies 103 meV per atom above another structure of this formula, a measured one (COD 2300450) in space group P6_3mc."]}, "run_times": {"this_property": ["G₀W₀@r²SCAN quasiparticle energies with their ground state, 2 runs (2 atoms, 53 bands, 100 eV screening cutoff): 6 s (128 k-points) and 8 s (8×8×8 k-mesh) on 4 vCPUs (AMD EPYC).", "r²SCAN single point with band energies (2 atoms, 432 k-points, bands at 28 k-points): 5 s on 4 vCPUs (AMD EPYC).", "G₀W₀@r²SCAN quasiparticle energies without the basis correction, with their ground state (2 atoms, 8×8×8 k-mesh, 53 bands, 100 eV screening cutoff): 13 s on 4 vCPUs (Intel Xeon).", "G₀W₀@r²SCAN quasiparticle energies with the basis correction, with their ground state (2 atoms, 8×8×8 k-mesh, 47 bands, 100 eV screening cutoff): 12 s on 4 vCPUs (Intel Xeon).", "G₀W₀@r²SCAN quasiparticle energies with the basis correction and off-diagonal terms, with their ground state (2 atoms, 8×8×8 k-mesh, 47 bands, 100 eV screening cutoff): 25 s on 4 vCPUs (Intel Xeon).", "r²SCAN+SOC single point with band energies (2 atoms, 432 k-points, with a search for the band edges over many further k-points): 6 s on 4 vCPUs (AMD EPYC).", "Together these used 5.0 vCPU-minutes."]}}